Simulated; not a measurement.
{"formula": "Sr3Ca3SnS8", "space_group": "R-3m", "property": "effective masses", "method": {"name": "r²SCAN+rVV10 without spin–orbit coupling or phonons, as the bare bands' conductivity masses, averaged over each edge's carriers at 300 K", "program": "The DFT code and BoltzTraP2 26.3.1", "known_error": "In our tests against HSE06 with spin–orbit coupling, r²SCAN's mean masses were 8% off for the electrons of 12 semiconductors and 13% off for the holes of nine, which were mostly too light."}, "notes": ["A carrier's mass is the harmonic mean over directions.", "The distance to the next band is the least at one k-point, among the states within 0.1 eV of the edge.", "Spin–orbit coupling on its heavy atoms can change the masses markedly.", "Spin–orbit coupling splits a degenerate valence top, and can make the holes' density-of-states mass lighter.", "The remaining notes are on the crystal's structure and ground state.", "The gap in r²SCAN+rVV10 is typically 20 to 30% too narrow, by our tests."], "values": {"electron_mass_mₑ": 0.39, "electron_masses_by_direction_mₑ": {"in the ab plane": 0.38, "along c": 0.41}, "electron_density_of_states_mass_mₑ": 0.37, "effective_density_of_conduction_states_at_300_K_per_cm3": 5.7e+18, "conduction_bottom_at": "Γ", "distance_to_the_next_conduction_band_eV": 1.76, "hole_mass_mₑ": 1.2, "hole_masses_by_direction_mₑ": {"in the ab plane": 1.2, "along c": 1.3}, "hole_density_of_states_mass_mₑ": 2.0, "effective_density_of_valence_states_at_300_K_per_cm3": 7.1e+19, "valence_top_at": "Γ", "distance_to_the_next_valence_band_eV": 0.0}, "structure": {"cell": {"a": 8.135, "c": 20.4}, "sites": [["Sr", "9d", 0.5, 0, 0.5], ["Ca", "9e", 0.5, 0, 0], ["Sn", "3a", 0, 0, 0], ["S", "6c", 0, 0, 0.2545], ["S", "18h", 0.1533, 0.8467, 0.0721]], "relaxed_in": "r²SCAN+rVV10", "starting_structure": "a calculated one from the Alexandria database"}, "ground_state": {"method": "r²SCAN+rVV10", "program": "dft", "energy_above_hull_meV_per_atom": 38, "magnetic_order": "none"}, "notes_on_the_results": {"notes": ["Two bands meet at the valence top."]}, "run_times": {"this_property": ["r²SCAN+rVV10 single point with band energies (15 atoms, 3×3×3 k-mesh, bands at 19 k-points): 20 s on 4 vCPUs (AMD EPYC).", "r²SCAN+rVV10 single point with band energies, 5 runs (15 atoms, 3×3×3 k-mesh): from 11 s (bands at 47 k-points) to 21 s (bands at 320 k-points) on 16 vCPUs (AMD EPYC), summing to 85 s.", "BoltzTraP2, band interpolation and Boltzmann transport (15 atoms, 6 bands, 267 irreducible k-points): 6 s on 4 vCPUs (Intel Xeon).", "Together these used 24 vCPU-minutes."]}}